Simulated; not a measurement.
{"formula": "NiSe2", "space_group": "Pa-3", "property": "sound speeds, the Debye temperature, and rough estimates of the thermal conductivity", "method": {"name": "Christoffel's equation for sound, starting from the crystal as relaxed in PBEsol", "program": "dft", "run_in": "PBEsol", "by_quantity": ["Debye temperature, longitudinal speed of sound, transverse speed of sound: PBEsol, from the elastic constants"], "in_general": "The elastic constants, from strained cells in the ground state's own method, give the speeds and the Debye temperature. Cahill's model gives the conductivity of a glass, and Slack's formula a rough one for the crystal, with no scattering calculated and the anharmonicity guessed from Poisson's ratio. In our test on 51 measured crystals, with r²SCAN's elastic constants, Slack's was typically off by a factor of 2.6, either way. The ground state's own program gives the stresses. Our own scripts fit the elastic constants to them, and apply the published formulas."}, "structure": {"cell": {"a": 5.826}, "sites": [["Ni", "4a", 0, 0, 0], ["Se", "8c", 0.3725, 0.3725, 0.3725]], "relaxed_in": "PBEsol", "starting_structure": "a measured one from the Crystallography Open Database"}, "values": {"longitudinal_sound_speed_of_a_polycrystal_in_km/s": 4.96, "shear_sound_speed_of_a_polycrystal_in_km/s": 2.62, "Debye_mean_of_the_sound_speeds_in_km/s": 2.93, "highest_sound_speed_in_any_direction_in_km/s": 5.03, "lowest_sound_speed_in_any_direction_in_km/s": 2.56, "acoustic_impedance_of_a_polycrystal_in_MRayl": 36.1, "Debye_temperature_from_the_elastic_constants_in_K": 342, "least_lattice_thermal_conductivity_at_300_K_by_Cahill's_model_in_W/(m_K)": 0.8, "lattice_thermal_conductivity_at_300_K_by_Slack's_formula_in_W/(m_K)": null}, "notes_on_the_results": {"notes": ["Sound, from the elastic constants by the DFT code's PBEsol: in a polycrystal 4.96 km/s lengthwise and 2.62 in shear, from a bulk modulus of 113 GPa, a shear modulus of 49.9 GPa and a density of 7.28 g/cm³. Its acoustic impedance is 36.1 MRayl.", "The three waves' speeds in km/s are 5.03, 2.56 and 2.56 along a. Over all directions they range from 2.56 to 5.03.", "Debye temperature: 342 K, from a mean speed of 2.93 km/s, which is over the single crystal's directions and weights the slowest waves most.", "Cahill's model gives 0.80 W/(m K) at 300 K for the conductivity that its lattice would have as a glass, which is roughly the least that it could have.", "In PBEsol it is a metal, whose electrons carry and scatter heat, so Slack's estimate is left out."]}, "run_times": {"this_calculation": ["PBEsol relaxation in a fixed cell for the elastic constants, 2 runs (12 atoms, 12×12×12 k-mesh, 4 steps): 4.2 to 4.6 min each on 16 vCPUs (Intel Xeon)."]}}